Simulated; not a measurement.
{"formula": "Sr4OI6", "space_group": "P6_3mc", "property": "band gap under pressure", "method": {"name": "r²SCAN+rVV10, from cells of slightly less and more volume with the shape and atoms relaxed, at 0 K", "program": "dft", "known_error": "In our tests of r²SCAN on nine mostly stiff crystals without moments, the gap's dE/d ln V was on average 1.0 eV from the measured one and its dE/dP 7 meV per GPa, though a soft crystal's error per GPa can be many times that."}, "notes": ["The slopes leave out spin–orbit coupling, which can change them.", "The remaining notes are on the crystal's structure and ground state.", "The gap of a halide in r²SCAN+rVV10 is typically 25 to 35% too narrow, by our tests.", "With spin–orbit coupling a gap in r²SCAN+rVV10 is usually too narrow, so it needn't be nearer the real one than the gap without."], "caution": "Some of these results are doubtful; see the notes after them.", "values": {"gap_slope_with_pressure_meV_per_GPa": null, "gap_slope_with_log_volume_eV": null, "least_direct_gap_slope_with_log_volume_eV": null, "hydrostatic_bulk_modulus_GPa": 28.9}, "structure": {"cell": {"a": 10.465, "c": 8.068}, "sites": [["Sr", "2b", "1/3", "2/3", 0], ["Sr", "6c", 0.2061, 0.7939, 0.3881], ["O", "2b", "1/3", "2/3", 0.2952], ["I", "6c", 0.1342, 0.8658, 0.01], ["I", "6c", 0.4649, 0.5351, 0.6948]], "relaxed_in": "r²SCAN+rVV10", "starting_structure": "a measured one from the Crystallography Open Database"}, "ground_state": {"method": "r²SCAN+rVV10", "program": "dft", "energy_above_hull_meV_per_atom": 0, "band_gap_eV": 4.39, "band_gap_with_spin_orbit_eV": 4.18, "magnetic_order": "none"}, "notes_on_the_results": {"notes": ["With 2% less and more volume (steps of 0.02 in ln V), and the shape and atoms relaxed, the pressure changes by +0.61 and −0.55 GPa, which is a bulk modulus of 28.9 GPa. Each 1% of volume changes a by 0.32% and c by 0.36%.", "The r²SCAN+rVV10 gap changes by +3 meV when squeezed and by −12 meV when stretched. Those make no single slope. The squeezed side alone gives a dE/d ln V of −0.13 eV and the stretched side −0.60, and neither counts as a result.", "The least direct gap changes by +48 meV when squeezed and by −93 meV when stretched. Those make no single slope. The squeezed side alone gives a dE/d ln V of −2.42 eV and the stretched side −4.67, and neither counts as a result.", "The remaining notes are on the crystal's structure and ground state.", "The ground state's band edges weren't searched for again with spin–orbit coupling, so its gap with that may be too wide."]}, "run_times": {"this_property": ["r²SCAN+rVV10 relaxation in a fixed cell, 5 runs (22 atoms, 80 k-points): from 13 s (1 step) to 57 s (4 steps) on 16 vCPUs, summing to 3.5 min.", "r²SCAN+rVV10 single point with band energies, 3 runs (22 atoms, 3×3×3 k-mesh): from 14 s (bands at 20 k-points) to 32 s (bands at 19 k-points) on 16 vCPUs, summing to 78 s.", "Together these used 76 vCPU-minutes."]}}